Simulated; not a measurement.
{"formula": "Cu2CdSiSe4", "space_group": "I-42m", "property": "second-order optical susceptibility", "method": {"name": "r²SCAN perturbation theory to third order, for the electrons at low frequency with the ions held", "program": "The DFT code, with our own scripts for the figures over directions", "known_error": "In our tests on CdTe, ZnGeP₂, GaAs and ZnO, whose gaps in r²SCAN are under 1.5 eV, the largest entries were 1.2, 1.2, 1.35 and 3.2 times those measured with infrared light (ZnO's by Zu et al., arXiv:2304.14532), and a smaller entry was far rougher."}, "notes": ["The response has local fields but no excitons, and keeps r²SCAN's own gap, which is about 0.7 eV on its k-mesh, though a mesh can miss the band edges.", "d is half of χ⁽²⁾, in Voigt's notation with x, y and z along a, b and c. Symmetry, and Kleinman's at low frequency, gives the entries that aren't listed, and all change sign in the inverted crystal.", "A powder's d is Kurtz and Perry's root mean square over orientations, which ignores phase matching. The largest d is a size, without its sign.", "Copper's filled 3d levels lie too high in r²SCAN, which often makes the gap far too narrow, so the electrons' response may be several times too large.", "A direction in square brackets is a lattice vector's.", "The remaining notes are on the crystal's structure and ground state.", "r²SCAN puts Cu's and Ag's filled d levels too high, so such a compound's gap is typically 0.6 to 1.1 eV too narrow, and can close."], "values": {"powder_d_pm_per_V": 33.2, "largest_d_with_pump_and_harmonic_polarised_alike_pm_per_V": 45.4, "light_polarised_for_that_d": "along [221]", "d_pm_per_V": {"d14": -39.3}, "refractive_indices_for_light_polarised": {"across c": 2.903, "along c": 2.94}, "miller_ratio_pm_per_V": 0.079}, "structure": {"cell": {"a": 5.733, "c": 10.897}, "sites": [["Cu", "4d", 0, 0.5, 0.25], ["Cd", "2a", 0, 0, 0], ["Si", "2b", 0, 0, 0.5], ["Se", "8i", 0.2229, 0.2229, 0.3687]], "relaxed_in": "r²SCAN", "starting_structure": "a calculated one from the Alexandria database"}, "ground_state": {"method": "r²SCAN", "program": "dft", "energy_above_hull_meV_per_atom": 0, "magnetic_order": "none"}, "notes_on_the_results": {"notes": ["Miller's ratio is the powder's d over the cube of the mean linear susceptibility. The run bounds its own numerical error at 0.03 pm/V in an entry of d."]}, "run_times": {"this_property": ["r²SCAN DFPT Raman tensors and χ⁽²⁾ with their ground state (8 atoms, 4×4×4 k-mesh, 11×11×11 k-mesh for the density and further k-points of its own for the field's response): 6.8 min on 16 vCPUs (AMD EPYC)."]}}